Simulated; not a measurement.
{"formula": "LiCuF3", "space_group": "Cc", "property": "magnetic ground state among collinear orders", "method": {"name": "r²SCAN", "program": "dft", "known_error": "On insulators without a U in our tests, it told rightly whether a magnet has a net moment or is an antiferromagnet in 124 of 135, missed measured ordered moments by 0.4 μB on average, and gave an order to 9 of 22 that really have none. Its competing phases and elements may have used any of our builds. Put on one zero, their energies agreed within 0.13 meV per atom in nine of ten, but about one magnetic run in fifty ended in another state."}, "notes": ["The moments are spins alone, and a site's is that within a sphere whose radius is about 0.4 of its atom's shortest bond.", "A label such as F1 counts that element's sites, in the structure's order."], "caution": "Some of these results are doubtful; see the notes after them.", "structure": {"cell": {"a": 8.845, "b": 5.041, "c": 5.779, "beta": 126.29}, "sites": [["Li", "4a", 0, 0.2365, 0], ["Cu", "4a", 0.195, 0.2547, 0.6091], ["F", "4a", 0.1046, 0.0344, 0.8484], ["F", "4a", 0.2573, 0.4217, 0.3088], ["F", "4a", 0.4433, 0.0941, 0.8433]], "relaxed_in": "r²SCAN", "starting_structure": "a calculated one from the Alexandria database"}, "values": {"magnetic_order": "antiferromagnetic", "kind_of_order_is_decided_in_this_method": true, "net_moment_μB_per_formula_unit": 0.0, "site_moments_μB": {"Cu": [0.76, -0.76], "F1": [0.06, -0.06], "F2": [0.06, -0.06]}, "list_of_orders_from_another_structure_or_filling": [{"order": "parallel spins", "energy_meV_per_magnetic_atom": 0}, {"order": "spins opposed in 1/6 of the Cu–Cu pairs at 3.71 Å and 1/3 at 5.03 Å", "energy_meV_per_magnetic_atom": 16.0}, {"order": "the ground state's order (spins opposed in 1/3 of the Cu–Cu pairs at 3.71 Å and 2/3 at 5.03 Å)", "energy_meV_per_magnetic_atom": 25}, {"order": "spins opposed in half of the Cu–Cu pairs at 3.71 Å and 2/3 at 5.03 Å", "energy_meV_per_magnetic_atom": 41}, {"order": "spins opposed in all of the Cu–Cu pairs at 3.71 Å and none at 5.03 Å", "energy_meV_per_magnetic_atom": 167}]}, "ground_state": {"method": "r²SCAN", "program": "dft", "energy_above_hull_meV_per_atom": 17}, "notes_on_the_results": {"notes": ["By their coarse meshes of k-points, the list's energies can be several meV off.", "The runs in the list of orders had another structure, spin state or filling of the orbitals than the ground state, so their energies don't measure the coupling of its spins.", "The crystal's relaxation began in space group R3c with 10 atoms in the primitive cell, and didn't keep that symmetry.", "Spins are opposed in all of the Cu–Cu pairs at 3.58 Å and in none at 3.80 Å. The spins form alternating (100) layers, 3.6 Å apart.", "This is the lowest state found from eight collinear starts. The list's distances and energies, per Cu, are from rougher runs with fewer k-points, on the structure to which parallel spins first relaxed. With the two compared states relaxed and with the full k-points, this state lies 13.1 meV per Cu below parallel spins. The list leaves out further states, from +45 up. In the list, the states at 0, +16.0 and +167 are metals.", "This order ends lower than in the list, after a relaxation that strains the crystal by up to 6.3% and shifts atoms by up to 0.17 Å.", "Parallel spins gain 143 meV per Cu by a distortion that changes the crystal's symmetry, to which an opposed order led, and the comparison allows for that.", "Without a U, the gap in r²SCAN of a compound with moments on an open d shell can be several times too narrow."]}}